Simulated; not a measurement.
{"film": "Mo", "face": "Mo(321)", "precursor": "Mo(PhEt)2", "co_reactants": ["N2H4"], "abbreviations": {"PhEt": "ethylbenzene, C8H10"}, "about": "A calculated cycle of thermal atomic layer deposition (ALD), in growth on one face of the film itself, so it says nothing of nucleation on another material. Its values are calculated, and use a measurement only where they say so. The precursor and the process may never have been tried, and volatility wasn't calculated. * marks an adsorbed species, (g) a gas and (s) a solid. Formulas show which atoms are joined, and no multiple bonds.", "caveat": "In rev-vdW-DF2's tests of this slab with Cl, CO and an adatom, a finer k-mesh than the energies' moved an energy of adsorption by up to 0.02 eV (0.9%), a wider cell (where the site was the same) by 0.010 eV (0.5%), and more held layers by 0.007 eV (0.4%), where the percentages are of those energies' mean size.", "series": ["Thermal ALD on Mo(321) with N2H4, in which the metal's precursor changes", "Thermal ALD on Mo(321) from Mo(PhEt)2, in which the co-reactant changes", "Thermal ALD from Mo(PhEt)2 and N2H4, in which the film or its face changes"], "conditions": "Mo(PhEt)2 at 10 Pa for 2 s, then N2H4 at 100 Pa for 10 s, each followed by 5 s in vacuum.", "method": {"slab": "The slab was cut from the crystal at rev-vdW-DF2's lattice (a = 3.149 Å), and is 8.2 Å thick, with its lowest 45% of atoms held. It has narrow (110) terraces, between close-packed steps.", "dft": "Plane-wave PAW DFT in our DFT code. Each adsorbed fragment and each step was calculated alone on a slab about 11 to 14 Å wide. Learned potentials proposed poses and paths, and rev-vdW-DF2 gave the structures and the adsorbates' harmonic vibrations. r²SCAN+rVV10, optB88-vdW and RPBE are single points on those. optB88-vdW is close kin to rev-vdW-DF2, so their agreement shows little. RPBE has no dispersion, and can leave a molecule unbound on those structures, which acts as a false barrier to its landing, so its kinetics means little for bulky precursors.", "network": "The steps were listed by rule: the loss of each ligand, the scissions of small fragments, chosen transfers of H and of ligands, and the ways to volatile products. A step outside that list may be faster. A metal complex or silane that any of our cycles doses is taken only in the pose in which it lands, even where a step makes it on the face. Some have a form that is lower by 0.2 to about 2 eV, so such a step can be far too slow. A larger ligand breaks down only by the one or two routes that a rough search with the learned potential PET-MAD found easiest, and takes H in one order. That choice matters: for one Ru precursor, adding other cycles' carbon fragments cut the growth 7 to 600 times, and the precursor's own deposition thousands of times.", "rates": "Harmonic transition-state theory, on the adsorbates' own modes less a saddle's lowest, with those under 50 cm⁻¹ raised to that, and ideal gases with their full entropy. There's no tunnelling, and equivalent paths count once. Diffusion and a molecule's landing in its adsorbed state are assumed to have no barrier. An atom joins or leaves a solid, with no barrier, as a bare adatom. On a flat face a lone one usually lies well above the solid, so the last ligand may leave more easily at a real step or island. A metal atom can also do so with one of the face's O, as at a kink, and in a further run with one halogen. Either can give etching, which may or may not be real. Where DFT's layers of a compound film's own elements, or of Al or Zn, gather into islands, atoms also pass straight between those and the solids, which can speed etching as well as growth, though a step's values are a lone adatom's. Other atoms first have to leave theirs.", "simulation": "Our own mean-field rate equations, with 15 sites a nm² and nothing fitted to measurements, ran from the clean face for up to 100 cycles. Residues can go on building up for thousands, so even a growth that isn't marked as still changing may later fall, or stop. By-products never return, one with a metal, Si or B but no C or H leaves no faster than its vapour pressure in that functional allows (where it isn't also a reactant, and the calculated solids and 100 Pa of O2 can make it up; RPBE's is often many powers of ten above the others', and can give false etching), and the face keeps its structure. In a cycle, residues stay on top and block the face, and a solid that their chemical potentials favour is only noted. The precursor was also run by itself, on the steps that all its cycles on this face share, and once more with its metal's carbides, nitrides, oxides and phosphides free to grow and one atomic layer of the film within reach. Any carbon of its own can also become graphite, with no barrier, in a third such run, and in no other. In those three its own O, and its N except on a nitride, are crowded as its other fragments are. No other solid has a surface of its own, so the model can miss the growth of an oxide that ends a real window. The cycles ended sooner only where they repeated exactly, or were very slow to integrate. Any others are marked as still changing if their deposit varied by over 5% plus 0.005 atoms a nm² in the last 30, unless they swing. A swing's mean can depend on the time steps. Bare foreign adatoms that are under 1e-20 a site name no solid, unless the face also holds islands of them, or bare carbon chains.", "crowding": "A fragment's binding weakens as in DFT's layers of it, or of one with the same two or more atoms other than H, and steeply beyond the densest, which a small cell can make too sharp for a large ligand. Any other, and NH3, is raised by the layer's spreading pressure times its van der Waals footprint, and if it's volatile by at most its binding. Any attraction in DFT's layers is left out, unless single atoms gather into islands. A gas with a calculated vapour pressure counts as volatile above 1e-4 Pa, a sharp switch that can itself start or stop the growth. Only this cycle's own layers lend their curves, so another cycle on this face may crowd the same fragment differently. A molecule that may lie on top of the layer takes almost no room, so one that evaporates slowly can pile up past a layer. A metal complex's saddle is raised as its reactants are, and any other by the mean of its two sides. There are no hydrogen bonds between unlike species, so NH3 and H2O are hindered too much. In 5678 of our rev-vdW-DF2 calculations of a fragment or a saddle in a layer of another, made after this rule was chosen, the mean rise was 0.52 eV, and 0.80 eV by this rule, whose mean error was 0.50 eV (77% of the rises' mean size). 40% of those layers were of O, CO, Cl or F, and 75% on pure metals. A full layer can jam, since a step's products need their whole size in it, which can give a false lack of growth. Growth can be very sensitive to those sizes: making one residue 7% smaller cut one cycle's a hundredfold, and giving fragments that differ only in H their own sizes, in place of one, moved some onsets by over 200 K, in several functionals alike. The model also assumes that H crowds only H, that bare metal atoms crowd only each other, that a co-reactant's own O, N, halogen, Si, B, Al or Zn species crowd only each other (but for O beside a halide or oxide precursor), and that all the rest crowd each other. In DFT's layers those groups do crowd each other. The assumption stands in for a real layer's defects and for reactions on top of it, so the groups' amounts can add up to more than a real face holds. One further run has a single group. Where a layer was calculated in two cells, and its lone fragment binds more strongly in the wider one than in the narrower, that gain is left out, as is any smaller repulsion."}, "checks_against_measurements": ["This model missed our pass mark against published processes (70% of each outcome right, and temperatures within 50 K, better than guessing their median and 75% in order). So did an earlier version, whose cases guided its changes. It ran at its own doses, on flat faces, and is fitted to no case, but wasn't built blind to any. Growth counted, self-limited or not, at any temperature that the paper tried, unless one foreign solid stayed favoured. The figures are rev-vdW-DF2's. Its new cases are too few for a pass. Of 6 processes that grew the metal, it grew it in 3, but all of those are just old cases with one more dose. In 6 that grew an oxide or a nitride, it grew no metal, but nothing else either. For 7 precursors, its temperatures of decomposition were a mean 219 K from the published ones (42% of the absolute temperature; +162 K with its sign), or 120 K (23%; +40 K) if their carbon can become graphite, against 85 K for guessing their median. Many of the published ones are only upper bounds, and one is disputed. On the old cases, which are no test of the changes, it grew the metal in 19 of the 24 that did (RPBE in 4, and rev-vdW-DF2 in 2 if every adsorbate crowds every other), and wrongly in 3 of the 11 that didn't. It was off by 78 K (16%; +58 K) in 18 lowest reported temperatures of growth, against 47 K for guessing, and by 267 K (50%; +255 K) in 8 of decomposition, or 126 K (24%; +37 K) with graphite, against 86 K. Temperatures outside 50 to 650 °C count as those ends, and without graphite 9 of the 15 precursors didn't decompose below 650 °C. Most of the processes that grew the metal burn the ligands of Ru, Rh or Ir, and none confirms the model's growth from a chloride, or of a silicide or an aluminide.", "Against the tabulated enthalpies of 26 whole reactions of 12 precursors (halides, carbonyls and RuO₄), for each molecule of precursor, the mean absolute error was 1.57 eV (47% of the mean size) in rev-vdW-DF2, 1.59 (47%) in r²SCAN+rVV10, 1.94 (57%) in optB88-vdW and 1.76 (52%) in RPBE. Every one was too far uphill in every method, so the methods' spread doesn't show this error. VASP repeated three of them in all but RPBE, and was a further 0.05 to 0.36 eV uphill (2% to 13% of the error). In rev-vdW-DF2, 93 differences between them of over 0.3 eV (5.1 on average) were 15% off, and 95% had the right sign. So rev-vdW-DF2 missed our pass mark (0.5 eV and 15%). For 3 that burn two precursors' ligands, the mean absolute error was 5.53 eV (8.9% of the mean size) in rev-vdW-DF2, 4.46 (7.1%) in r²SCAN+rVV10, 5.67 (9.1%) in optB88-vdW and 4.88 (7.8%) in RPBE. So rev-vdW-DF2 missed our pass mark (the same).", "Against 15 barriers of small molecules on Ru, Rh, Ir and NiAl, derived from measurements (three are those of functionals that match molecular beams, one of them RPBE), the mean absolute error was 0.41 eV (46% of the mean size) in rev-vdW-DF2, 0.50 (55%) in r²SCAN+rVV10, 0.35 (39%) in optB88-vdW and 0.16 (18%) in RPBE. On average rev-vdW-DF2 put the 7 from the gas 0.56 eV (77%) too low, the 5 splittings on the surface 0.29 eV (31%) too low and the 3 recombinations 0.28 eV (22%) too high. In rev-vdW-DF2, 29 differences between them of over 0.2 eV (0.87 on average) were 58% off, and 86% had the right sign. So rev-vdW-DF2 missed our pass mark (0.2 eV and 25%, with differences under 50% off and 85% right in sign). RPBE met it. Trends between faces are barely tested. No measured case had a halogen, a precursor or a large ligand, or was on Mo or a silicide.", "Against 9 binding energies of H, O and small molecules on Ru, Rh and Ir, derived from measurements, the mean absolute error was 0.33 eV (29% of the mean size) in rev-vdW-DF2, 0.49 (43%) in r²SCAN+rVV10, 0.33 (29%) in optB88-vdW and 0.29 (25%) in RPBE. In rev-vdW-DF2, all of them were too strong. RPBE's error is mostly that of NH₃ and two alkanes, which it binds too weakly or not at all. In rev-vdW-DF2, 7 differences between them of over 0.2 eV (0.61 on average) were 25% off, and 100% had the right sign. So rev-vdW-DF2 missed our pass mark (0.2 eV and 25%, with differences under 50% off and 85% right in sign). Trends between faces are barely tested. No measured case had a halogen, a precursor or a large ligand, or was on Mo or a compound."], "this_network": {"fragments": 54, "steps": {"with a saddle": 71, "with no saddle on their lowest proposed path": 1, "with an estimated top": 1}, "layers": 12}, "how_steps_are_given": "All are for the bare face, and count from reactants that lie apart, so crowding changes them. A rate is the constant times each reactant's coverage, and a landing's is for one site at its dose's pressure. The bonds and the prefactor are rev-vdW-DF2's, and the prefactor goes with the electronic barrier at 300 °C. The lists of fastest steps rank only scissions, chosen transfers and desorption, and not additions or most other reverse steps, which may be faster.", "cycle": {"simulation": "rev-vdW-DF2's at 400 °C", "outcome": "self-limited growth, with solid MoC favoured", "its last cycle's balance for each Mo atom, to two figures, without traces but with side reactions, which an endless supply of gas can make huge": "Mo(PhEt)2(g) + 7400 N2H4(g) → Mo(s) + 0.88 PhEt(g) + 1.1 cyclo[C(CHCH2)CHCHCHCHCH](g) + 0.35 HCN(g) + 15000 H2(g) + 7400 N2(g)", "doubt": "On a real face they may stay, or react in another way.", "route": "One closed route along that cycle's net flows, for one unit of Mo. Others run beside it, so its net reaction needn't be the balance. On balance this route takes up no N2H4.", "net": {"reaction": "Mo(PhEt)2(g) → Mo(s) + PhEt(g) + cyclo[C(CHCH2)CHCHCHCHCH](g) + H2(g)", "electronic energy, and free energy at 200, 300 and 400 °C with each gas at 1 bar, in eV": {"rev-vdW-DF2": [0.06, -1.78, -2.12, -2.45], "r²SCAN+rVV10": [-1.62, -1.96, -2.29], "optB88-vdW": [-0.06, -1.9, -2.24, -2.57], "RPBE": [-0.51, -2.34, -2.68, -3.02]}, "by_other_methods": {"about": "Enthalpy at 298 K, partly from measurement. The gases and the solid's free atoms are in each method, in Gaussians, with rev-vdW-DF2's vibrations. The atoms condense by their elements' measured enthalpies of sublimation (CRC Handbook, 2000), and a compound forms from its elements in rev-vdW-DF2. It has no spin–orbit coupling, whose lowering of a heavy atom would put deposition further downhill. No rate or simulation uses it. Against the tabulated enthalpies of 12 reductions of gaseous halides and oxides by H₂, the mean absolute error was 0.46 eV (20% of the mean size) in ωB97M-V, 0.55 (23%) in ωB97M(2) and 0.35 (15%) in CCSD(T). So ωB97M-V missed our pass mark (0.5 eV and 15%). On the 26 reactions by which the slabs' methods were checked, the mean absolute error was 0.72 eV (21% of the mean size) in ωB97M-V, 0.85 (25%) in ωB97M(2) and 0.32 (9.4%) in CCSD(T). On the 3 that burn ligands, the mean absolute error was 1.68 eV (2.7% of the mean size) in ωB97M-V, 1.68 (2.7%) in ωB97M(2) and 0.32 (2.1%) in CCSD(T) (on the 1 that gave a value). No scored case had Rh or Ir.", "enthalpy_at_25_°C_eV": {"CCSD(T)": -0.18, "ωB97M-V": -0.68, "ωB97M(2)": 0.24}}}, "doses": [{"dose": "Mo(PhEt)2", "sum": "Mo(PhEt)2(g) → Mo(s) + PhEt(g) + cyclo[C(CHCH2)CHCHCHCHCH](g) + H2(g)", "steps": [{"step": "Mo(PhEt)2(g) → Mo(PhEt)2*", "rev-vdW-DF2": [-5.75, 0.0, 3.7, 3.6, 3.6], "r²SCAN+rVV10": [-6.38, 0.0, 3.7, 3.6, 3.6], "optB88-vdW": [-5.53, 0.0, 3.7, 3.6, 3.6], "RPBE": [-2.89, 0.0, 3.7, 3.6, 3.6]}, {"step": "Mo(PhEt)2* → Mo(PhEt)* + PhEt*", "rev-vdW-DF2": [-0.47, 0.33, 9.3, 10.0, 10.4], "r²SCAN+rVV10": [-0.58, 0.38, 8.8, 9.6, 10.1], "optB88-vdW": [-0.36, 0.26, 10.0, 10.6, 10.9], "RPBE": [-0.09, 0.27, 9.9, 10.5, 10.9], "bonds_at_the_saddle": "Mo–C 3.25 Å", "log10_prefactor": 12.9}, {"step": "Mo(PhEt)* → Mo(cyclo[C(CHCH3)CHCHCHCHCH])* + H*", "rev-vdW-DF2": [-0.58, 0.34, 10.0, 10.6, 11.0], "r²SCAN+rVV10": [-0.63, 0.43, 9.1, 9.8, 10.4], "optB88-vdW": [-0.69, 0.27, 10.7, 11.2, 11.5], "RPBE": [-0.88, 0.1, 12.5, 12.7, 12.8], "bonds_at_the_saddle": "C–H 1.49 Å", "log10_prefactor": 13.6}, {"step": "Mo(cyclo[C(CHCH3)CHCHCHCHCH])* → Mo* + cyclo[C(CHCH3)CHCHCHCHCH]*", "note": "Its lowest proposed path had no saddle. Any further barrier is the height of a pose on that path over the lowest one.", "rev-vdW-DF2": [-0.19, 10.9, 11.2, 11.4], "r²SCAN+rVV10": [-0.25, 0.2, 11.1, 11.4, 11.6], "optB88-vdW": [-0.11, 0.29, 10.2, 10.6, 10.9], "RPBE": [0.05, 0.45, 8.4, 9.2, 9.7], "log10_prefactor": 13.1}, {"step": "PhEt* → PhEt(g)", "rev-vdW-DF2": [2.62, 2.62, -10.0, -5.0, -1.6], "r²SCAN+rVV10": [3.01, 3.01, -14.1, -8.4, -4.5], "optB88-vdW": [2.41, 2.41, -7.8, -3.2, 0.0], "RPBE": [0.84, 0.84, 9.0, 10.7, 11.8], "log10_prefactor": 18.0}, {"step": "cyclo[C(CHCH3)CHCHCHCHCH]* → cyclo[C(CHCH2)CHCHCHCHCH]* + H*", "rev-vdW-DF2": [-0.49, 0.36, 10.1, 10.5, 10.9], "r²SCAN+rVV10": [-0.61, 0.34, 10.3, 10.7, 11.0], "optB88-vdW": [-0.43, 0.42, 9.4, 10.0, 10.4], "RPBE": [-0.31, 0.41, 9.5, 10.1, 10.5], "bonds_at_the_saddle": "C–H 1.48 Å", "log10_prefactor": 13.7}, {"step": "cyclo[C(CHCH2)CHCHCHCHCH]* → cyclo[C(CHCH2)CHCHCHCHCH](g)", "rev-vdW-DF2": [3.92, 3.92, -22.8, -15.4, -10.2], "r²SCAN+rVV10": [4.44, 4.44, -28.4, -20.0, -14.1], "optB88-vdW": [3.63, 3.63, -19.6, -12.8, -8.0], "RPBE": [1.91, 1.91, -1.4, 2.3, 4.9], "log10_prefactor": 19.1}, {"step": "2 H* → H2*", "rev-vdW-DF2": [1.09, 1.13, 1.6, 3.8, 5.3], "r²SCAN+rVV10": [1.22, 1.23, 0.1, 2.6, 4.3], "optB88-vdW": [1.1, 1.15, 1.4, 3.6, 5.1], "RPBE": [1.1, 1.13, 1.5, 3.7, 5.2], "bonds_at_the_saddle": "H–H 1.11 Å", "log10_prefactor": 13.7}, {"step": "H2* → H2(g)", "rev-vdW-DF2": [0.44, 0.44, 10.3, 11.0, 11.5], "r²SCAN+rVV10": [0.57, 0.57, 8.9, 9.9, 10.5], "optB88-vdW": [0.41, 0.41, 10.6, 11.3, 11.8], "RPBE": [0.27, 0.27, 12.1, 12.5, 12.8], "log10_prefactor": 14.9}, {"step": "Mo* → Mo(s)", "reaction_energy_eV": {"rev-vdW-DF2": -0.52, "r²SCAN+rVV10": -0.58, "optB88-vdW": -0.5, "RPBE": -0.5}}]}]}, "competing_reactions": {"fastest_steps_of_each_reactant_and_ligand": {"Mo(PhEt)2*": [{"step": "Mo(PhEt)2* → Mo(PhEt)* + PhEt*", "values": "as above"}, {"step": "Mo(PhEt)2* → Mo(cyclo[C(CHCH3)CHCHCHCHCH])(PhEt)* + H*", "rev-vdW-DF2": [-0.76, 0.42, 9.4, 9.9, 10.3], "r²SCAN+rVV10": [-0.94, 0.43, 9.2, 9.8, 10.2], "optB88-vdW": [-0.68, 0.51, 8.4, 9.1, 9.6], "RPBE": [-0.1, 0.77, 5.7, 6.8, 7.7], "bonds_at_the_saddle": "C–H 1.57 Å", "log10_prefactor": 13.6}, {"step": "Mo(PhEt)2* → Mo(PhEt)2(g)", "rev-vdW-DF2": [5.75, 5.75, -44.2, -33.4, -25.8], "r²SCAN+rVV10": [6.38, 6.38, -50.9, -38.9, -30.5], "optB88-vdW": [5.53, 5.53, -41.9, -31.5, -24.2], "RPBE": [2.89, 2.89, -13.7, -8.2, -4.4], "log10_prefactor": 17.2}], "N2H4*": [{"step": "N2H4* → 2 NH2*", "rev-vdW-DF2": [-3.47, 0.15, 12.5, 12.8, 12.9], "r²SCAN+rVV10": [-3.73, 0.21, 12.0, 12.3, 12.5], "optB88-vdW": [-3.52, 0.12, 12.9, 13.0, 13.1], "RPBE": [-3.5, 0.12, 12.9, 13.1, 13.1], "bonds_at_the_saddle": "N–N 1.69 Å", "log10_prefactor": 14.1}, {"step": "N2H4* → NH2NH* + H*", "rev-vdW-DF2": [-1.14, 0.6, 8.3, 9.1, 9.7], "r²SCAN+rVV10": [-1.24, 0.65, 7.8, 8.7, 9.3], "optB88-vdW": [-1.15, 0.66, 7.7, 8.6, 9.2], "RPBE": [-1.03, 0.81, 6.0, 7.2, 8.1], "bonds_at_the_saddle": "N–H 1.36 Å", "log10_prefactor": 14.3}, {"step": "N2H4* → N2H4(g)", "rev-vdW-DF2": [1.87, 1.87, -2.3, 1.0, 3.3], "r²SCAN+rVV10": [2.05, 2.05, -4.2, -0.6, 1.9], "optB88-vdW": [1.85, 1.85, -2.1, 1.1, 3.4], "RPBE": [1.14, 1.14, 5.5, 7.5, 8.8], "log10_prefactor": 17.4}], "PhEt*": [{"step": "PhEt* → cyclo[C(CHCH3)CHCHCHCHCH]* + H*", "rev-vdW-DF2": [-0.94, 0.18, 11.9, 12.1, 12.3], "r²SCAN+rVV10": [-1.07, 0.19, 11.8, 12.0, 12.2], "optB88-vdW": [-0.92, 0.19, 11.9, 12.1, 12.2], "RPBE": [-0.8, 0.29, 10.8, 11.2, 11.5], "bonds_at_the_saddle": "C–H 1.44 Å", "log10_prefactor": 13.7}, {"step": "PhEt* → PhEt(g)", "values": "as above"}]}, "the_precursor_alone": {"gases_given_off_less_taken_up_per_nm2": {"H2(g)": 7.8, "Mo(PhEt)2(g)": -0.78}, "left_on_each_nm2": {"C2*": 5.0, "C*": 2.4}, "one_of_its_routes": "Mo(PhEt)2(g) → Mo(s) + 10 H2(g) + 8 C2*", "steps": [{"step": "Mo(PhEt)2(g) → Mo(PhEt)2*", "values": "as above"}, {"step": "Mo(PhEt)2* → Mo(PhEt)* + PhEt*", "values": "as above"}, {"step": "Mo(PhEt)* → Mo(cyclo[C(CHCH3)CHCHCHCHCH])* + H*", "values": "as above"}, {"step": "Mo(cyclo[C(CHCH3)CHCHCHCHCH])* → Mo* + cyclo[C(CHCH3)CHCHCHCHCH]*", "values": "as above"}, {"step": "PhEt* → cyclo[C(CHCH3)CHCHCHCHCH]* + H*", "values": "as above"}, {"step": "cyclo[C(CHCH3)CHCHCHCHCH]* → cyclo[C(CHCH2)CHCHCHCHCH]* + H*", "times": "2", "values": "as above"}, {"step": "cyclo[C(CHCH2)CHCHCHCHCH]* → cyclo[C(CHCH)CHCHCHCHCH]* + H*", "times": "2", "rev-vdW-DF2": [-0.24, 0.84, 6.2, 7.5, 8.4], "r²SCAN+rVV10": [-0.31, 0.88, 5.8, 7.2, 8.1], "optB88-vdW": [-0.19, 0.97, 4.9, 6.4, 7.4], "RPBE": [-0.16, 1.17, 2.8, 4.6, 5.9], "bonds_at_the_saddle": "C–H 1.72 Å", "log10_prefactor": 14.9}, {"step": "cyclo[C(CHCH)CHCHCHCHCH]* → cyclo[C(CHCH)CCHCHCHCH]* + H*", "times": "2", "rev-vdW-DF2": [-0.2, 0.78, 6.3, 7.4, 8.2], "r²SCAN+rVV10": [-0.21, 0.84, 5.6, 6.9, 7.8], "optB88-vdW": [-0.09, 0.94, 4.6, 6.0, 7.0], "RPBE": [0.13, 1.14, 2.4, 4.3, 5.6], "bonds_at_the_saddle": "C–H 1.62 Å", "log10_prefactor": 14.3}, {"step": "cyclo[C(CHCH)CCHCHCHCH]* → cyclo[C(CHCH)CCCHCHCH]* + H*", "times": "2", "rev-vdW-DF2": [-0.97, 0.15, 12.4, 12.6, 12.7], "r²SCAN+rVV10": [-1.05, 0.16, 12.4, 12.5, 12.7], "optB88-vdW": [-0.99, 0.18, 12.1, 12.3, 12.5], "RPBE": [-1.05, 0.16, 12.4, 12.6, 12.7], "bonds_at_the_saddle": "C–H 1.44 Å", "log10_prefactor": 13.9}, {"step": "cyclo[C(CHCH)CCCHCHCH]* → cyclo[C(CHC)CCCHCHCH]* + H*", "times": "2", "rev-vdW-DF2": [-0.5, 0.44, 9.8, 10.4, 10.9], "r²SCAN+rVV10": [-0.57, 0.49, 9.3, 10.0, 10.6], "optB88-vdW": [-0.52, 0.46, 9.6, 10.3, 10.8], "RPBE": [-0.54, 0.47, 9.5, 10.2, 10.7], "bonds_at_the_saddle": "C–H 1.68 Å", "log10_prefactor": 14.3}, {"step": "cyclo[C(CHC)CCCHCHCH]* → cyclo[C(CC)CCCHCHCH]* + H*", "times": "2", "rev-vdW-DF2": [-0.19, 1.03, 3.6, 5.3, 6.5], "r²SCAN+rVV10": [-0.28, 1.06, 3.2, 5.0, 6.2], "optB88-vdW": [-0.2, 1.04, 3.4, 5.2, 6.4], "RPBE": [-0.18, 1.07, 3.0, 4.9, 6.1], "bonds_at_the_saddle": "C–H 1.68 Å", "log10_prefactor": 14.3}, {"step": "cyclo[C(CC)CCCHCHCH]* → CCHCHCHC(C)CC*", "times": "2", "rev-vdW-DF2": [0.15, 0.88, 4.9, 6.4, 7.5], "r²SCAN+rVV10": [0.03, 0.86, 5.1, 6.6, 7.7], "optB88-vdW": [0.21, 0.97, 4.0, 5.7, 6.9], "RPBE": [0.88, 4.9, 6.4, 7.5], "bonds_at_the_saddle": "C–C 2.07 Å", "log10_prefactor": 14.2}, {"step": "CCHCHCHC(C)CC* → CCHCHCHCC* + C2*", "times": "2", "rev-vdW-DF2": [-0.79, 0.34, 9.9, 10.5, 11.0], "r²SCAN+rVV10": [-0.86, 0.36, 9.7, 10.3, 10.8], "optB88-vdW": [-0.79, 0.35, 9.8, 10.4, 10.9], "RPBE": [-0.87, 0.34, 9.8, 10.5, 10.9], "bonds_at_the_saddle": "C–C 1.95 Å", "log10_prefactor": 13.5}, {"step": "CCHCHCHCC* → CCCHCHCC* + H*", "times": "2", "rev-vdW-DF2": [-0.13, 0.95, 4.9, 6.4, 7.4], "r²SCAN+rVV10": [-0.28, 1.01, 4.2, 5.8, 7.0], "optB88-vdW": [-0.16, 1.0, 4.4, 5.9, 7.1], "RPBE": [-0.32, 1.06, 3.7, 5.4, 6.6], "bonds_at_the_saddle": "C–H 1.71 Å", "log10_prefactor": 14.7}, {"step": "CCCHCHCC* → CCCHCCC* + H*", "times": "2", "rev-vdW-DF2": [0.08, 1.0, 3.7, 5.3, 6.5], "r²SCAN+rVV10": [0.0, 1.02, 3.5, 5.2, 6.3], "optB88-vdW": [0.1, 1.1, 2.7, 4.5, 5.7], "RPBE": [0.23, 1.23, 1.3, 3.4, 4.8], "bonds_at_the_saddle": "C–H 1.52 Å", "log10_prefactor": 14.2}, {"step": "CCCHCCC* → CHCCC* + C2*", "times": "2", "rev-vdW-DF2": [-0.64, 0.66, 7.1, 8.1, 8.9], "r²SCAN+rVV10": [-0.7, 0.68, 6.9, 8.0, 8.8], "optB88-vdW": [-0.49, 0.84, 5.2, 6.6, 7.6], "RPBE": [-0.47, 0.85, 5.1, 6.5, 7.5], "bonds_at_the_saddle": "C–C 1.93 Å", "log10_prefactor": 14.0}, {"step": "CHCCC* → CHC* + C2*", "times": "2", "rev-vdW-DF2": [-0.75, 0.38, 9.3, 10.0, 10.5], "r²SCAN+rVV10": [-0.92, 0.38, 9.3, 10.0, 10.5], "optB88-vdW": [-0.83, 0.37, 9.4, 10.1, 10.5], "RPBE": [-0.84, 0.39, 9.2, 9.9, 10.4], "bonds_at_the_saddle": "C–C 1.95 Å", "log10_prefactor": 13.3}, {"step": "CHC* → C2* + H*", "times": "2", "rev-vdW-DF2": [-0.21, 0.73, 6.6, 7.7, 8.6], "r²SCAN+rVV10": [-0.31, 0.73, 6.5, 7.7, 8.5], "optB88-vdW": [-0.24, 0.76, 6.2, 7.4, 8.3], "RPBE": [-0.24, 0.77, 6.1, 7.3, 8.2], "bonds_at_the_saddle": "C–H 1.43 Å", "log10_prefactor": 14.1}, {"step": "2 H* → H2*", "times": "10", "values": "as above"}, {"step": "H2* → H2(g)", "times": "10", "values": "as above"}, {"step": "Mo* → Mo(s)", "values": "as above"}]}, "by_thermodynamics": {"about": "Each reactant's most favourable overall reaction by itself or with the film, whatever its rate, among the calculated solids and this network's gases, by rev-vdW-DF2's free energy at 300 °C.", "Mo(PhEt)2": {"reaction": "31 Mo(s) + Mo(PhEt)2(g) → 16 Mo2C(s) + 10 H2(g)", "electronic energy, and free energy at 200, 300 and 400 °C with each gas at 1 bar, in eV": {"rev-vdW-DF2": [-8.81, -16.41, -17.45, -18.54], "r²SCAN+rVV10": [-7.02, -14.62, -15.66, -16.75], "optB88-vdW": [-8.04, -15.63, -16.67, -17.76], "RPBE": [-4.61, -12.21, -13.25, -14.34]}, "agreement": "The functionals agree on the sign at 300 °C, where they differ by up to 4.20 eV, or 27% of its mean size."}, "N2H4": {"reaction": "4 Mo(s) + N2H4(g) → 2 Mo2N(s) + 2 H2(g)", "electronic energy, and free energy at 200, 300 and 400 °C with each gas at 1 bar, in eV": {"rev-vdW-DF2": [-2.49, -3.43, -3.52, -3.62], "r²SCAN+rVV10": [-2.29, -3.23, -3.32, -3.42], "optB88-vdW": [-2.59, -3.53, -3.63, -3.73], "RPBE": [-1.28, -2.22, -2.32, -2.42]}, "agreement": "The functionals agree on the sign at 300 °C, where they differ by up to 1.31 eV, or 41% of its mean size."}}, "decomposition_in_the_gas": {"method": "Single points in Gaussian bases in our DFT code, on PBE0-D3(BJ) structures, for the single steps that a search with the learned potential OrbMol-v2 found likeliest. Saddles have transition-state theory's rates, and bonds that break without one a ceiling, from rejoining at every collision. The rates are for 10 Pa of the vapour in 100 Pa of N2, and are forward ones alone, so less is lost where the products rejoin. Surfaces, chains and routes of several steps aren't counted, and can be far faster. Against 5 measured rates of silanes' and aluminium alkyls' eliminations at high pressure, the rates were off by a mean factor of 18.1 in ωB97M-V, 19.8 in PBE0-D3(BJ) and 86.0 in r²SCAN-D4. As free-energy barriers, in ωB97M-V, 8 differences between them of over 0.2 eV (0.68 on average) were 29% off, and 100% had the right sign. So ωB97M-V missed our pass mark (tenfold, with differences under 50% off and 85% right in sign). No transition metal's rate was checked, nor the slowing at low pressure. These rates aren't in the simulation.", "Mo(PhEt)2": {"fastest_at_400_°C": "Mo(PhEt)2 → Mo(cyclo[C(CH2)CHCHCHCHCH])(PhEt) + CH3", "log10 of a ceiling on the calculated channels' forward rate per second at 200, 300 and 400 °C": {"ωB97M-V": [-14.9, -8.8, -4.5], "PBE0-D3(BJ)": [-14.3, -8.4, -4.2], "r²SCAN-D4": [-11.4, -6.0, -2.1], "ωB97M(2)": [-17.5, -11.0, -6.4]}}, "N2H4": {"fastest_at_400_°C": "N2H4 → 2 NH2", "doubts": ["The total lacks N2H4 → NHNH + H2, which has no rate but may be faster."], "log10 of a ceiling on the calculated channels' forward rate per second at 200, 300 and 400 °C": {"ωB97M-V": [-16.7, -11.6, -8.0], "PBE0-D3(BJ)": [-16.1, -11.1, -7.6], "r²SCAN-D4": [-13.5, -9.0, -5.9], "ωB97M(2)": [-16.8, -11.7, -8.1], "CCSD(T)": [-15.6, -10.7, -7.3]}}}}, "simulated_growth": {"about": "Simulated every 25 °C. Growth is the metal's atoms a nm² in the last cycle, and counts from 0.15. It's unlimited, as in chemical vapour deposition, if it's over 30 or if a dose of the precursor by itself still deposits over a quarter as much after 200 to 1,900 s of it, on the shared steps, which lack any traps or routes that this cycle's add. That deposit may then still be changing, by tenfold or more. What one reactant deposits otherwise is named at about that share, and etching is a net loss of the metal. Such rates assume an endless supply of gas. Self-limited growth needn't be saturated, since the cycle may clear the residues that stop a reactant by itself. A window is where growth is self-limited, the metal's share of the deposit is within 9 at.% of the film's, the precursor doesn't go on depositing with its residues, and no foreign solid is named. One is named only if it's favoured at the end of every dose (in unlimited growth, of the precursor's), among the elements and the incomplete set of compounds, nearly all binary, that were calculated. The face also has to hold over one atom a nm² of each of its foreign elements, even if only in whole ligands, so a solid may be favoured within a window too. Of several, the one that gains most for each of its atoms is named, though another may be more stable. Wherever growth passed those tests as self-limited, up to five cycles were also run with the precursor's dose 100 times as long, and likewise with that of any co-reactant with Al or Zn. The precursor's part of a deposit is its metal, and that co-reactant's is all the rest. Unless that part was then under 4.5 atoms a nm², or under 7.5 times the usual growth, whole runs followed with the dose 10 and 100 times as long, and one that swings gives its mean. A rise from one length to the next is steep if each usual dose's length adds over 0.15 atoms a nm², and over a quarter of the usual growth. Growth doesn't count as self-limited where that part passes 45 atoms a nm² (80 for the precursor on a metal, with a co-reactant of Si or B, or with one of Al or Zn where the precursor alone deposits under 0.15) with or after a steep rise, even if it then levels off. Where the hundredfold dose gave under 45, but over 13.5 and over 22.5 times the usual growth, a dose 1,000 times as long was run too, which counts only if its own rise is steep. All those runs start from the clean face, which a longer dose can poison sooner, so a rise can be missed. All four functionals put every checked deposition from a halide, a carbonyl or RuO4 too far uphill, by about half of its enthalpy's mean size, so a lack of growth, or etching, may be false even where they agree.", "doubt": "In the model all sites are alike, and each fragment and top has the best place that was found, so on this face every site can act as the step's edge, and the terraces have no paths of their own. As the precursor lands, a ligand already lets go of much of its hold on the metal, so its binding includes that, and its first barriers aren't those of the whole molecule. Whether a search finds such a form is partly chance, and can make similar precursors' binding differ by over 2 eV. The precursor's carbon has no sink in the model's main runs, so any that stays shuts the face, and limits the growth by assumption. A lack of deposition by the precursor alone, or a window's upper end, is therefore no sign that it's stable. Only bare C atoms and chains become graphite, so any other fragments can jam the face, and delay that by over 100 K. Near or below the simulated amounts of C* and N*, DFT's layers rebuild the face or react, so their saturation is unsure, and a real face may go on reacting.", "rev-vdW-DF2": {"°C": [100, 150, 200, 250, 300, 350], "Mo in a cycle": [0, 0, 0, 0, 0], "Mo from the precursor alone, with no sink for its carbon": [0, 0, 0, 0, 0, 0], "Mo from the precursor alone, if its residues can form solids, and its carbon graphite, with no barrier": [0, 0, 2.3, 120000, 120000], "C left in broken ligands by its first dose": [16, 12], "at_375_°C_where_the_cycles_give_no_growth": {"most_limiting_step": "HCN* → HCN(g), in the dose and purge of N2H4. Its barrier on the bare face is 3.20 eV. Made ten times faster both ways, it raises the growth a few cycles later from 0.14 to 0.89, the most of 35 tried that pile up no residue. Over the last 20 of 200 more cycles the mean growth is 0.89 with that haste, and 0.14 without."}}, "r²SCAN+rVV10": {"°C": [100, 150, 200, 250, 300, 350], "Mo in a cycle": [0, 0, 0, 0, 0, 0], "Mo from the precursor alone, with no sink for its carbon": [0, 0, 0.0057, 0, 0, 0, 0], "Mo from the precursor alone, if its residues can form solids, and its carbon graphite, with no barrier": [0, 0], "at_400_°C_where_the_cycles_give_no_growth": {"most_limiting_step": "HCN* → HCN(g), in the dose and purge of N2H4. Its barrier on the bare face is 3.50 eV. Made ten times faster both ways, it raises the growth a few cycles later from 0.024 to 0.16, the most of 36 tried that pile up no residue. Over the last 20 of 200 more cycles the mean growth is 0.16 with that haste, and 0.024 without."}}, "optB88-vdW": {"°C": [100, 150, 200, 250, 300, 350], "Mo in a cycle": [0, 0, 0, 0, 0.0087], "Mo from the precursor alone, with no sink for its carbon": [0, 0.0067, 0, 0, 0, 0, 0], "the same if its residues can form solids": [0, 0.0067, 0, 0, 0, 0], "Mo from the precursor alone, if its residues can form solids, and its carbon graphite, with no barrier": [0, 120000], "still_changing_in_the_last_cycle": "300 °C", "C left in broken ligands by its first dose": [17, 16, 12], "at_350_°C_where_the_cycles_give_no_growth": {"most_limiting_step": "HCN* → HCN(g), in the dose and purge of N2H4. Its barrier on the bare face is 3.05 eV. Made ten times faster both ways, it raises the growth a few cycles later from 0.15 to 2.5, the most of 37 tried that pile up no residue. Over the last 20 of 200 more cycles the mean growth is 2.5 with that haste, and 0.15 without."}}, "RPBE": {"outcomes": {"50 °C": "unlimited growth", "75 to 100 °C": "no growth of Mo, with solid Mo2C favoured", "125 to 275 °C": "no growth of Mo, with solid C favoured", "300 °C": "no growth of Mo, with solid C favoured; the precursor by itself deposits more if its residues can form Mo2C", "325 to 375 °C": "no growth of Mo, with solid Mo2C favoured; the precursor by itself deposits more if its residues can form Mo2C", "400 to 650 °C": "unlimited growth, with solid Mo2C favoured; the precursor by itself deposits more if its residues can form Mo2C"}, "°C": [100, 150, 200, 250, 300, 350], "Mo in a cycle": [0, 0, 0, 0, 0, 0, 2600], "Mo from the precursor alone, with no sink for its carbon": [0, 0, 0, 0, 0, 0, 0], "the same if its residues can form solids": [0, 0, 0, 0, 34000, 68000, 120000], "Mo from the precursor alone, if its residues can form solids, and its carbon graphite, with no barrier": [0, 150000, 140000, 130000, 120000, 0, 120000], "still_changing_in_the_last_cycle": "50 and 400 °C", "C left in broken ligands by its first dose": [15, 15]}, "rev-vdW-DF2, if every adsorbate crowds every other": {"50 to 125 °C": "no growth of Mo, with solid MoN favoured", "150 °C": "no growth of Mo, with solid C favoured", "175 °C": "no growth of Mo, with solid MoC favoured", "200 to 275 °C": "no growth of Mo, with solid C favoured", "300 to 325 °C": "no growth of Mo, with solid MoC favoured", "350 °C": "self-limited growth, with solid MoC favoured", "400 to 575 °C": "unlimited growth, with solid MoC favoured; the precursor by itself deposits more if its residues can form Mo2C", "600 to 625 °C": "unlimited growth, with solid MoC favoured", "650 °C": "unlimited growth, with solid MoC favoured; the precursor by itself deposits more if its residues can form MoC"}}, "one_simulated_cycle": {"about": "Only the largest amounts are given.", "doses": [{"dose": "Mo(PhEt)2", "gases_given_off_less_taken_up": {"H2(g)": 0.7, "cyclo[C(CHCH2)CHCHCHCHCH](g)": 0.58, "PhEt(g)": 0.48, "N2(g)": 0.096}, "left_after_its_purge": {"N*": 7.3, "C*": 6.2}}, {"dose": "N2H4", "gases_given_off_less_taken_up": {"H2(g)": 8000, "N2H4(g)": -4000, "N2(g)": 4000, "HCN(g)": 0.19}, "left_after_its_purge": {"N*": 7.5, "C*": 7.0, "C2*": 1.2}}]}, "simulated_window_up_to_400_°C": {"rev-vdW-DF2": "none", "r²SCAN+rVV10": "none", "optB88-vdW": "none", "RPBE": "none", "agreement": "No functional has one.", "rev-vdW-DF2, if every adsorbate crowds every other": "none", "self-limited growth, without the window's other conditions": {"rev-vdW-DF2": "400 °C", "r²SCAN+rVV10": "none", "optB88-vdW": "375 to 400 °C", "RPBE": "none"}}}